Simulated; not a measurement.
{"material": "amorphous Al₄₂B₂₉Si₂₉ oxide", "family": "silicate glasses and oxynitrides", "design": {"base": "Al", "second": "B", "second_percent": 29, "third": "Si", "third_percent": 29, "fourth": null, "fourth_percent": 0, "nitrogen": 0}, "nominal_atomic_percent": {"Al": 15.88, "B": 10.96, "O": 62.19, "Si": 10.96}, "method": "One cell of this glass, which learned potentials quenched from the melt and DFT then relaxed. One cell's values scatter about the glass's. Springs kept the hot anions from pairing. So fast a quench leaves more disorder than a real glass has, and the composition may really crystallise or unmix. VASP then calculated the cells in r²SCAN+rVV10 at one k-point, without spin. A cell counts as relaxed if no force is over 0.15 eV/Å. A learned potential proposes how the ions follow a strain or a field, and directions in which it slides are pinned. That can leave one cell's modulus a fifth too high. The moduli are Voigt's averages, an upper bound. Neighbours are counted within 1.32 times the cation's usual distance to its three nearest anions, and their means are over the cations. The mean bond length averages each kind of bond's median. The formation energy is from the elements' crystals and molecules, whose runs had their own cutoff and k-meshes, with no correction. The electrons' responses are plain r²SCAN's. The spectrum is of independent electrons on a finer mesh, with the empty bands raised by HSE06's shift. Tauc's line is fitted where α is 30,000 to 200,000 per cm, and no gap is given where it ends well below the cells' lowest transitions. The index is at 633 nm, from ε∞ in a finite field, with that spectrum's dispersion.", "check_against_measurements": {"summary": "Against measurements on dense films and bulk glasses of oxides and oxynitrides, this method's mean error, and its root-mean-square error in a change, were: density 1% low and 5% (45 cases); Young's modulus 18% low and 21% (29 cases); index 1% high and 3% (34 cases); dielectric constant κ 3% low and 37% (76 cases); Tauc gap 13% low and 23% (31 cases, and 1 with no value). Over amorphous materials of all sorts, they were 1% high and 2% for 50 bond lengths, and 1% high and 13% for 53 coordination numbers. No formation energy or thermal conductivity was compared.", "properties": {"density": {"bar": "met", "least_change_taken_as_resolved": "12%"}, "Young's modulus": {"bar": "missed, with an error in a change of 21% (23% among films), against a bar of 11% and 64% for predicting no change", "least_change_taken_as_resolved": "26%"}, "refractive index": {"bar": "missed, with an error in a change of 4.1% among films, against a bar of 3.5% and 19% for predicting no change", "least_change_taken_as_resolved": "7%"}, "dielectric constant κ": {"bar": "missed, with an error in a change of 37% (45% among films), against a bar of 15% and 90% for predicting no change", "least_change_taken_as_resolved": "57%"}, "Tauc gap": {"bar": "missed, with an error in a change of 23%, against a bar of 9% and 39% for predicting no change", "least_change_taken_as_resolved": "26%"}, "mean bond length": {"bar": "missed, with an error in a change of 2.7% among films, against a bar of 2% and 22% for predicting no change", "least_change_taken_as_resolved": "4%"}, "mean coordination number": {"bar": "missed, with an error in a change of 13% (15% among films), against a bar of 10% and 69% for predicting no change", "least_change_taken_as_resolved": "17%"}}}, "atoms_in_the_cell": {"Al": 15, "B": 11, "O": 61, "Si": 11}, "density_g_per_cm3": 2.411, "youngs_modulus_gpa": 69.322, "mean_coordination": 3.784, "mean_bond_length_angstrom": 1.632, "formation_energy_ev_per_atom": -2.923, "static_dielectric_constant": 5.448, "refractive_index": 1.535, "tauc_gap_ev": 6.788, "bulk_modulus_gpa": 42.915, "shear_modulus_gpa": 28.162, "electronic_dielectric_constant": 2.329, "hse06_gap_between_levels_at_gamma_ev": 5.944, "failures": [], "structure_from_the_learned_potential": {"cubic_cell_side_angstrom": 10.806, "positions_angstrom": {"Al": [[2.771, 1.967, 2.247], [9.424, 1.44, 6.263], [0.974, 3.666, 4.531], [3.981, 10.306, 1.788], [8.413, 0.437, 8.669], [9.988, 7.588, 4.44], [7.579, 6.677, 2.238], [8.1, 2.9, 3.995], [8.561, 10.618, 3.609], [6.583, 6.936, 9.662], [7.09, 2.79, 1.551], [5.625, 1.101, 3.805], [9.586, 6.078, 8.733], [1.898, 7.495, 2.601], [0.085, 1.503, 9.241]], "B": [[2.894, 4.271, 9.084], [1.206, 1.382, 4.682], [1.698, 10.128, 1.182], [6.306, 0.397, 0.139], [2.765, 10.478, 5.523], [10.629, 3.986, 10.492], [9.948, 9.509, 5.798], [4.741, 2.931, 8.101], [8.683, 8.619, 9.503], [6.293, 9.209, 3.095], [3.854, 8.661, 4.019]], "O": [[0.077, 7.222, 8.592], [6.598, 0.073, 9.6], [7.096, 1.283, 0.743], [9.567, 0.607, 10.217], [10.161, 10.643, 6.376], [2.329, 4.634, 7.896], [5.464, 1.2, 5.473], [9.648, 1.684, 8.018], [10.596, 4.465, 3.63], [0.515, 2.986, 9.907], [4.266, 5.737, 1.079], [5.906, 5.767, 8.624], [6.566, 2.434, 3.233], [5.732, 8.399, 9.476], [0.487, 9.898, 0.706], [7.617, 0.973, 7.069], [1.437, 0.5, 8.937], [5.217, 3.756, 7.129], [7.184, 8.29, 2.8], [4.151, 0.975, 2.869], [2.951, 3.532, 1.661], [0.343, 2.136, 5.464], [3.214, 7.559, 3.771], [8.401, 3.809, 5.396], [9.185, 9.297, 4.633], [2.388, 0.529, 1.227], [1.702, 0.116, 4.736], [5.281, 10.511, 0.691], [9.169, 6.06, 2.007], [9.144, 5.542, 7.169], [1.614, 6.703, 6.438], [3.811, 10.156, 9.119], [8.754, 1.324, 4.527], [1.836, 6.034, 1.708], [10.782, 4.048, 1.066], [0.413, 7.868, 3.343], [8.61, 3.439, 2.344], [6.415, 5.474, 2.769], [2.936, 0.22, 6.746], [8.669, 9.506, 8.505], [10.548, 8.287, 6.128], [4.133, 6.027, 6.556], [1.835, 8.97, 7.763], [2.246, 4.485, 5.287], [3.649, 9.571, 5.013], [8.759, 6.422, 4.698], [1.66, 2.197, 3.637], [2.528, 9.118, 1.689], [9.79, 4.84, 9.883], [8.92, 8.958, 0.026], [4.868, 9.114, 3.02], [3.876, 3.3, 9.098], [5.715, 10.063, 7.326], [6.688, 5.696, 6.088], [9.236, 10.687, 2.049], [8.306, 7.274, 9.284], [6.737, 10.467, 3.503], [5.184, 1.646, 8.063], [6.121, 3.865, 0.666], [6.704, 6.491, 0.569], [2.475, 4.887, 10.212]], "Si": [[9.711, 10.268, 0.587], [5.991, 0.815, 6.91], [2.62, 5.438, 6.525], [9.84, 4.626, 2.219], [8.266, 5.383, 5.857], [2.487, 10.391, 8.197], [2.818, 4.997, 0.989], [5.507, 5.363, 7.13], [5.773, 5.293, 1.295], [0.85, 7.783, 7.344], [5.391, 9.812, 8.897]]}}, "structure_relaxed_by_dft": {"cubic_cell_side_angstrom": 10.759, "positions_angstrom": {"Al": [[2.744, 1.943, 2.21], [9.378, 1.454, 6.246], [0.982, 3.639, 4.498], [3.967, 10.233, 1.783], [8.371, 0.437, 8.63], [9.932, 7.59, 4.417], [7.567, 6.644, 2.281], [8.06, 2.909, 3.973], [8.514, 10.591, 3.596], [6.568, 6.883, 9.656], [7.07, 2.789, 1.529], [5.584, 1.117, 3.777], [9.571, 6.068, 8.686], [1.885, 7.462, 2.598], [0.088, 1.489, 9.196]], "B": [[2.847, 4.247, 9.045], [1.188, 1.36, 4.657], [1.684, 10.047, 1.162], [6.297, 0.375, 0.145], [2.755, 10.438, 5.514], [10.629, 3.958, 10.422], [9.895, 9.49, 5.795], [4.71, 2.913, 8.071], [8.642, 8.579, 9.461], [6.267, 9.175, 3.085], [3.836, 8.6, 4.033]], "O": [[0.104, 7.224, 8.576], [6.587, 0.054, 9.552], [7.079, 1.281, 0.731], [9.533, 0.606, 10.175], [10.121, 10.62, 6.372], [2.274, 4.6, 7.854], [5.413, 1.194, 5.442], [9.593, 1.71, 7.995], [10.561, 4.462, 3.619], [0.58, 2.965, 9.837], [4.24, 5.735, 1.108], [5.869, 5.715, 8.631], [6.534, 2.44, 3.206], [5.726, 8.344, 9.448], [0.476, 9.798, 0.687], [7.581, 0.962, 7.028], [1.411, 0.448, 8.914], [5.195, 3.743, 7.102], [7.173, 8.267, 2.8], [4.118, 0.961, 2.844], [2.946, 3.51, 1.638], [0.338, 2.13, 5.444], [3.189, 7.501, 3.777], [8.33, 3.831, 5.368], [9.138, 9.282, 4.621], [2.361, 0.502, 1.206], [1.685, 0.098, 4.72], [5.281, 10.429, 0.698], [9.145, 6.035, 1.961], [9.144, 5.579, 7.099], [1.565, 6.641, 6.375], [3.797, 10.094, 9.092], [8.713, 1.34, 4.513], [1.796, 6.001, 1.714], [0.001, 4.006, 1.048], [0.399, 7.862, 3.315], [8.586, 3.43, 2.324], [6.396, 5.438, 2.799], [2.931, 0.263, 6.724], [8.648, 9.461, 8.459], [10.492, 8.256, 6.105], [4.097, 6.018, 6.563], [1.875, 8.922, 7.65], [2.276, 4.43, 5.244], [3.625, 9.516, 5.017], [8.682, 6.431, 4.629], [1.634, 2.169, 3.594], [2.525, 9.046, 1.677], [9.783, 4.806, 9.805], [8.851, 8.921, 0.036], [4.847, 9.058, 3.024], [3.832, 3.278, 9.058], [5.684, 9.998, 7.283], [6.653, 5.734, 6.098], [9.215, 10.666, 2.05], [8.28, 7.225, 9.247], [6.7, 10.449, 3.475], [5.164, 1.629, 8.039], [6.092, 3.866, 0.657], [6.686, 6.477, 0.61], [2.455, 4.899, 10.167]], "Si": [[9.667, 10.218, 0.591], [5.955, 0.802, 6.872], [2.597, 5.399, 6.484], [9.82, 4.607, 2.195], [8.218, 5.405, 5.818], [2.486, 10.342, 8.153], [2.798, 4.985, 0.991], [5.475, 5.351, 7.124], [5.747, 5.282, 1.32], [0.853, 7.747, 7.291], [5.376, 9.75, 8.86]]}}, "run_times": ["melt and quench on the learned potential PET-MAD-S 1.6 (with VASP's single points, to correct its pressure), 6 runs (98 to 103 atoms): 3,038 to 3,680 s each on 4 vCPUs (Intel Xeon).", "r²SCAN+rVV10 relaxation in VASP, 6 runs (98 to 103 atoms): 330 to 1,092 s each on 16 vCPUs (AMD EPYC, Intel Xeon).", "r²SCAN response to a field in VASP, 4 runs (98 to 103 atoms): 1,091 to 1,833 s each on 16 vCPUs (AMD EPYC).", "r²SCAN+rVV10 force constants in VASP, 4 runs (98 to 103 atoms): 356 to 699 s each on 16 vCPUs (AMD EPYC, Intel Xeon).", "r²SCAN+rVV10 elastic constants in VASP, 5 runs (98 to 103 atoms): 798 to 1,396 s each on 16 vCPUs (AMD EPYC).", "HSE06 levels in VASP, 4 runs (98 to 103 atoms): 99 to 204 s each on 16 vCPUs (AMD EPYC).", "r²SCAN optical spectrum in VASP, 4 runs (98 to 103 atoms): 304 to 572 s each on 16 vCPUs (AMD EPYC).", "r²SCAN+rVV10 elastic constants in VASP, with no result: 995 s on 16 vCPUs (AMD EPYC)."]}